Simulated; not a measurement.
{"film": "amorphous In–Ga–Zn oxide (In:Ga:Zn = 1:3:2)", "defect": "one added H", "method": "Plane-wave PAW DFT in VASP 6.6.1, with the potentials In_d, Ga_d_GW, Zn, O and H, at 450 eV, in a periodic amorphous cell of about 72 metal atoms, made self-consistent at the one k-point (¼, ¼, ¼). Each run begins with a rough one in PBEsol, which in a charged cell gives a BRMIX warning, as it starts from neutral atoms. Every run is a single point at a structure that r²SCAN relaxed in our DFT code, in a cell that a learned potential had quenched. A defect's structure is a minimum from a search about one site. It needn't be the lowest there, nor its charge the stable one. The cell has one defect for about 100 O, and a uniform background cancels any charge. Its O are matched to the perfect film's by the least movement, which also names any vacant site, and a distance from the defect is from the nearest of that site and its H. r²SCAN and LAK are meta-GGAs, and HSE06 is a screened hybrid. A shift is a core electron's binding energy, as XPS sees it, less its element's mean in the perfect cell. An initial-state shift has no hole, and is that of the depth of r²SCAN's 1s level, for the metals too. A shift with the hole comes from the cost in total energy of taking an electron from one atom's O 1s, In 3d, Ga 2p or Zn 2p shell and out of the cell, while the valence electrons relax, without spin, and the atoms and the other core electrons are held. That cost less the 1s level's depth is set against its mean over eight O, or two atoms of that metal, drawn at random from the perfect cell, and the difference is added to the initial-state shift. A defect's cell is aligned with the perfect one on the levels of the half of the atoms that lie furthest from the defect. The atoms described are any hydroxyl's O, the nearest metal to any H on metal and, where electrons are trapped, the nearby metal or pair of metals whose spheres gain most s electrons in r²SCAN. Beside an H, those must also match the metals that hold the electrons in our DFT code. If that leaves no O or no metal, the most changed one is added, which is that within 4 Å whose 1s level the defect moves most, up or down. In, Ga and Zn count as bonded to O within 2.65, 2.35 and 2.5 Å, and to H within 2.45, 2.2 and 2.25, and H to O within 1.3.", "film's_making": "The film is modelled by 8 cubic, periodic and stoichiometric cells of 168 atoms, with no surface and no hydrogen of their own. A learned potential cooled each from a melt, at 10 K/ps from 1,900 to 700 K, at no pressure. r²SCAN relaxed the cells to zero pressure, though a cube keeps a shear stress of about 1 GPa, and aged them: it put a vacancy (neutral, and +2) or a proton at each O, or a hydride beside each metal atom, relaxed, undid that and relaxed again, and kept any form that was over 0.04 eV lower with no O–O or metal–metal bond. A wider search can still find lower ones. A sputtered or ALD film isn't made so, and its structure may differ.", "known_errors": "An initial-state shift can have the wrong sign beside a defect: in our first 450 or so defects, r²SCAN's hole added 0.4 to 1.0 eV at a hydroxyl, and took 0.3 to 1.0 eV from a metal with trapped electrons, 0.2 ± 0.1 from a hydride's metal and 0.1 ± 0.2 from an O beside a vacancy. Beside a charged defect that was alone, with no free carriers, the shifts would be roughly 0.2 eV higher for each positive charge and lower for each negative one, which can be 100% of them, and that isn't added. The few drawn atoms leave the zero of the shifts with a hole unsure by about 0.04 eV, or 8% of a shift of 0.5 eV. In five defects' cells, a cutoff of 600 eV or four k-points moved r²SCAN's shifts by at most 0.01 eV, or 2% of their mean size. Between gases, such shifts were within about 5% of those of PySCF with all electrons, though each metal had only two or three gases. No larger cell was tried, and no second code has repeated a film.", "lab_check": "Against hydroxyls' measured O 1s shifts in eight crystalline hydroxides and oxyhydroxides, r²SCAN's were 14% (0.16 eV) off on average, mostly too small, which passes our bar of 25%. LAK's and HSE06's were 12% off. In amorphous InGaZnO₄, ZnGa₂O₄ and ZnAl₂O₄, seven separations of O 1s from a metal's line, less the same in that metal's own oxide, were 92% (0.23 eV) off in r²SCAN, which misses that bar, though the sources themselves scatter by 0.1 to 0.3 eV. The shifts of metal–metal bonds in GaSe and InSe had the right sign and were 33% too small, but are too few for a test. No shift at a vacancy or a hydride was checked.", "series": "XPS shifts: added H atoms in amorphous In–Ga–Zn oxide (In:Ga:Zn = 1:3:2)", "cell": {"name": "cell 2, site 85", "atoms_with_no_defect": "In12 Ga36 Zn24 O96", "side_Å": 12.81, "film's_density_g/cm³": 5.48}, "charge": "−1", "hydrogen_is": "a hydroxyl", "atoms_within_4_Å_of_the_defect_or_described_below,_by_their_numbers_in_this_cell,_xyz_in_Å": "H 168: 0.00 0.00 0.00; O 131: 0.11 -0.98 0.00; O 74: 0.04 1.83 0.27; Zn 55: -0.14 -1.13 -1.97; Ga 29: 0.47 1.18 2.01; Ga 14: -1.39 -1.47 1.38; O 119: -1.23 0.22 2.20; O 159: -1.72 -0.03 -2.12; In 5: 1.31 1.97 -1.44; O 120: 2.74 0.72 -0.56; O 106: 0.77 0.55 -2.93; In 10: 3.01 -1.13 0.37; O 116: -2.79 -1.70 0.05; Ga 43: -1.23 3.23 0.07; O 85: -0.28 -2.72 2.13; Ga 46: -3.23 -0.43 -1.24; Zn 58: 0.88 -3.46 0.73; O 78: 2.44 -2.57 1.66; O 113: 0.19 -2.74 -2.88; O 83: -0.02 3.66 -1.60; Ga 39: 2.75 1.05 2.99", "about_this_form": ["A wider search in r²SCAN has since found a lower form at this site and charge.", "Its H is bonded as at charge +1, and metals nearby trap the two further electrons. Except in Ga-rich films with no In, such forms nearly always lie over their site's form at +1 in HSE06, even with the Fermi level at the conduction edge.", "The film doesn't go back once this defect is undone, so its changes include a lasting rearrangement."], "atoms": [{"line": "O 1s of atom 131", "is": "a hydroxyl's O", "neighbours_(and_how_many_O_each_metal_has)": "Zn at 1.99 Å (4 O), Ga at 2.10 Å (5 O); H at 0.981 Å", "from_the_defect_Å": 0.98, "in_the_perfect_film": "Ga at 1.89 Å (4 O), Zn at 1.92 Å (4 O), In at 2.27 Å (6 O), Zn at 2.33 Å (6 O)", "moved_from_there_Å": 0.51, "initial-state_shift_in_r²SCAN_eV": 0.84, "of_which_the_change_from_the_perfect_film_eV": 0.98, "shift_with_the_hole_eV": {"r²SCAN": 1.25, "LAK": 1.4, "HSE06": 1.25}}, {"line": "Ga 2p of atom 29", "is": "a metal with a share of the trapped electrons", "neighbours": "O at 1.89, 1.90 and 1.96 Å; nearest metal Ga at 2.49 Å", "from_the_defect_Å": 2.37, "in_the_perfect_film": "O at 1.82, 1.83, 1.86 and 1.87 Å; nearest metal Ga at 3.05 Å", "moved_from_there_Å": 0.32, "s_electrons_gained_in_r²SCAN": 0.09, "initial-state_shift_in_r²SCAN_eV": 0.51, "of_which_the_change_from_the_perfect_film_eV": 0.45, "shift_with_the_hole_eV": {"r²SCAN": 0.05, "LAK": 0.05, "HSE06": 0.04}}, {"line": "Ga 2p of atom 39", "is": "a metal with a share of the trapped electrons", "neighbours": "O at 1.87, 1.90 and 1.91 Å; nearest metal Ga at 2.49 Å", "from_the_defect_Å": 4.19, "in_the_perfect_film": "O at 1.80, 1.84, 1.85 and 1.85 Å; nearest metal Zn at 2.79 Å", "moved_from_there_Å": 0.3, "s_electrons_gained_in_r²SCAN": 0.09, "initial-state_shift_in_r²SCAN_eV": 0.13, "of_which_the_change_from_the_perfect_film_eV": 0.37, "shift_with_the_hole_eV": {"r²SCAN": -0.31, "LAK": -0.33, "HSE06": -0.34}}], "other_atoms_within_4_Å": {"columns": "the atom (and its neighbours), its distance from the defect in Å, its initial-state shift in r²SCAN, and the change in that from the perfect film, in eV", "rows": ["O 74 (InGa2) 1.85 0.36 0.30", "Zn 55 (4 O) 2.28 0.18 0.43", "Ga 14 (5 O, was 4 O) 2.45 0.41 0.19", "O 119 (Ga3) 2.53 0.47 -0.07", "O 159 (GaZn2) 2.73 -0.45 0.19", "In 5 (5 O) 2.77 0.25 0.30", "O 120 (In2Ga) 2.89 0.27 0.65", "O 106 (InGaZn2) 3.08 0.42 0.07", "In 10 (4 O, was 6 O) 3.24 0.81 1.12", "O 116 (Ga3Zn) 3.27 0.87 0.03", "Ga 43 (5 O) 3.46 0.35 0.22", "O 85 (GaZn3) 3.46 -0.30 0.19", "Ga 46 (4 O) 3.49 0.00 0.16", "Zn 58 (5 O, was 6 O) 3.64 -0.04 0.42", "O 78 (InZn3, was InGa2) 3.92 0.27 0.26", "O 113 (Ga2Zn) 3.98 -0.18 -0.14", "O 83 (In2Ga2) 3.99 0.15 0.12"]}, "initial-state_shifts_in_r²SCAN_of_the_cell's_95_O_other_than_a_hydroxyl's": {"mean_change_from_the_perfect_film_of_the_10_within_4_Å_eV": 0.16, "greatest_eV": {"here": 1.21, "at_the_same_sites_in_the_perfect_film": 1.16}, "number_over_+0.8_eV": {"here": 2, "at_the_same_sites_in_the_perfect_film": 2}}, "rough_addition_to_the_shifts_beside_the_defect_if_it_were_alone,_with_no_background_or_free_carriers,_as_a_point_charge_in_the_film's_calculated_static_permittivity_eV": -0.24, "mean_seconds_for_one_hole_on_16_vCPUs,_with_the_last_two_starting_from_r²SCAN's_orbitals": {"the start in PBEsol": 229, "r²SCAN": 402, "LAK": 347, "HSE06": 2461}, "run_times": ["r²SCAN ground state, with core levels and field gradients, in VASP, 2 runs (168 to 169 atoms): 660 to 946 s each on 16 vCPUs (AMD EPYC).", "single points with a core hole in r²SCAN, then LAK, then HSE06, in VASP, 3 runs (169 atoms): 2,691 to 4,017 s each on 16 vCPUs (AMD EPYC, Intel Xeon).", "LAK ground state, with core levels and field gradients, in VASP (169 atoms): 726 s on 16 vCPUs (Intel Xeon).", "HSE06 ground state, with core levels and field gradients, in VASP (169 atoms): 2,236 s on 16 vCPUs (AMD EPYC)."]}